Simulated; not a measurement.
{"formula": "SrAg2SiS4", "space_group": "I222", "property": "band gap under pressure", "method": {"name": "r²SCAN, from cells of slightly less and more volume with the shape and atoms relaxed, at 0 K", "program": "dft", "known_error": "In our tests of r²SCAN on nine mostly stiff crystals without moments, the gap's dE/d ln V was on average 1.0 eV from the measured one and its dE/dP 7 meV per GPa, though a soft crystal's error per GPa can be many times that."}, "notes": ["The remaining notes are on the crystal's structure and ground state.", "r²SCAN puts Cu's and Ag's filled d levels too high, so such a compound's gap is typically 0.6 to 1.1 eV too narrow, and can close."], "caution": "Some of these results are doubtful; see the notes after them.", "values": {"gap_slope_with_pressure_meV_per_GPa": -12.1, "gap_slope_with_log_volume_eV": 0.59, "least_direct_gap_slope_with_log_volume_eV": 1.71, "hydrostatic_bulk_modulus_GPa": 48.7}, "structure": {"cell": {"a": 6.747, "b": 6.841, "c": 7.626}, "sites": [["Ag", "4i", 0, 0, 0.2966], ["Sr", "2b", 0.5, 0, 0], ["Si", "2d", 0, 0.5, 0], ["S", "8k", 0.1827, 0.3164, 0.8422]], "relaxed_in": "r²SCAN", "starting_structure": "a calculated one, made by putting other elements into a structure from the Materials Project or the Crystallography Open Database and relaxing it with the learned potential PET-OMat"}, "ground_state": {"method": "r²SCAN", "program": "dft", "energy_above_hull_meV_per_atom": 0, "band_gap_eV": 1.15, "magnetic_order": "none"}, "notes_on_the_results": {"notes": ["With 2% less and more volume (steps of 0.02 in ln V), and the shape and atoms relaxed, the pressure changes by +1.03 and −0.92 GPa, which is a bulk modulus of 48.7 GPa. Each 1% of volume changes a by 0.04%, b by 0.46% and c by 0.50%.", "The r²SCAN gap changes by −11 meV when squeezed and by +13 meV when stretched, so dE/d ln V is 0.59 eV and dE/dP is −12.1 meV per GPa.", "The least direct gap changes by −33 meV when squeezed and by +36 meV when stretched, so its dE/d ln V is 1.71 eV and its dE/dP is −35.2 meV per GPa.", "A slope of under 1 eV in the volume is within the method's error, so even its sign is unsure."]}, "run_times": {"this_property": ["r²SCAN relaxation in a fixed cell, 6 runs (8 atoms, 6×6×6 k-mesh): from 9 s (1 step) to 17 s (4 steps) on 16 vCPUs (AMD EPYC), summing to 75 s.", "r²SCAN single point with band energies, 3 runs (8 atoms, 4×4×4 k-mesh, bands at 43 k-points): 12 to 14 s each on 4 vCPUs (AMD EPYC), summing to 40 s.", "Together these used 23 vCPU-minutes."]}}